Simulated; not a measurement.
{"formula": "CdP2", "space_group": "P4_32_12", "property": "point defect", "of": {"defect": "As on P's site", "site": ["P", "8b", 0.1925, 0.7147, 0.4348]}, "method": {"name": "HSE06 supercell at one k-point, with the atoms held where r²SCAN left them after a search in PBEsol, and corrected for its size", "program": "VASP 6.6.1, with our DFT code for the band gap and the permittivities, and pydefect 0.10.1 for the correction", "known_error": "This sort of defect wasn't checked systematically, but donors' levels deeper than 0.1 eV were 0.3 eV from measured ones on average, and anion vacancies' 0.5 eV."}, "notes": ["VASP then ran HSE06 on one of the defect's structures and on the perfect cell, with the atoms held. Those are the states that were stable in r²SCAN or might become so, and the hybrid hasn't tested any other charge. The valence-band top is the perfect cell's highest level, moved by r²SCAN's step from its k-point to the true top, and the gap of 2.1 eV is HSE06's by our DFT code.", "An electron that might trap itself beside it wasn't sought. Only the nearest neighbours are listed, so longer bonds may be left out.", "The remaining notes are on the crystal's structure and ground state.", "The gap in r²SCAN is typically 20 to 30% too narrow, by our tests."], "values": {"host_band_gap_eV": 2.14, "stable_charges": [0], "transition_levels": []}, "structure": {"cell": {"a": 5.317, "c": 19.838}, "sites": [["Cd", "8b", 0.1264, 0.3477, 0.2016], ["P", "8b", 0.0202, 0.0231, 0.626], ["P", "8b", 0.1925, 0.7147, 0.4348]], "relaxed_in": "r²SCAN", "starting_structure": "a calculated one from the Materials Project"}, "ground_state": {"method": "r²SCAN", "program": "our DFT code", "energy_above_hull_meV_per_atom": 0, "magnetic_order": "none"}, "notes_on_the_results": {"notes": ["Charges from +2 to −2 were calculated, in a supercell of 96 atoms whose images lie 10.6 Å apart. There, at one mean-value k-point, away from Γ, VASP relaxed 14 defect structures with PBEsol, and then, with r²SCAN, the best at each charge that the defect held. A relaxation stops, often at its first step in the second functional, once it is predicted to gain under 4 meV more in the first or 8 meV in the second, and that gain is counted. One that runs out of steps may have up to 50 meV left. The size correction (after Kumagai and Oba) uses a static permittivity of 10.4 to 10.8 by axis. Of two sites it is on the one that is lowest at a charge of 0, by 0.00 eV in PBEsol. Its other charges were started only there, and on another site its levels may differ.", "The defect is neutral at every Fermi level, with no level found in the gap. No positive state was found to be stable in the gap. No negative state was found to be stable in the gap.", "Counting from the valence-band top, the study from r²SCAN's energies, in the same gap, has no level in the gap.", "At a charge of 0, it has 2 P at 2.28 to 2.32 Å and 2 Cd at 2.62 to 2.66 Å, where P had 2 P at 2.17 to 2.22 Å and 2 Cd at 2.55 to 2.60 Å."]}, "run_times": {"this_property": ["Our DFT code, r²SCAN single point (24 atoms, 18 k-points): 18 s on 4 vCPUs (AMD EPYC).", "Our DFT code, HSE06 single point with band energies (24 atoms, 18 k-points, bands at 4 k-points): 2.9 min on 16 vCPUs (AMD EPYC).", "Our DFT code, r²SCAN single point with band energies (24 atoms, 36 k-points, bands at 4 k-points): 22 s on 4 vCPUs (AMD EPYC).", "Our DFT code, r²SCAN DFPT Γ-point phonons, permittivity and Born charges with their ground state (24 atoms, 32 k-points, further k-points of its own for the field's response): 2.2 min on 16 vCPUs (AMD EPYC).", "pydefect, finite-size charge corrections, 12 runs: 2 to 3 s each on 4 vCPUs (AMD EPYC), summing to 31 s.", "Its runs, timed or not, include those on the perfect crystal, and the semilocal search for the defect's structures."]}}